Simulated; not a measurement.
{"material": "amorphous SiO₂/largely crystalline HfO₂ with an oxide layer of 75% Pb and 25% Sr", "family": "dipole layers between amorphous silica and largely crystalline hafnia", "design": {"dopant": "Pb", "codopant": "Sr", "share": 25}, "added_cations_1e14_per_cm2": {"Pb": 5.44, "Sr": 1.81}, "method": "Learned potentials made this structure. NEP89 quenched the two films, and PET-MAD relaxed them, and then, with every mass set to 25 u, melted the middle of the stack at 5000 K, held it at 3200 K for 4.5 ps, cooled it to 1400 K in 9 ps and then to 100 K, and relaxed it. r²SCAN at 500 eV (PAW, Γ point, dipole correction) then relaxed it for up to 12 steps, towards 0.12 eV/Å. Atoms tagged 0 stayed where the potentials put them, and those tagged 2 moved as one body. The undoped stacks' and crystalline oxides' values were calculated beforehand in the DFT code, with the same PAW files. A threshold shift is the vacuum step of a blank, which is the same stack with a layer of HfO₂, less this stack's.", "check_against_measurements": "This method missed its check: for six elements, differences between mean shifts were 0.32 V off, where 0.25 was allowed and predicting no change gives 0.44. That supports a large change's direction, and not its size. The other quantities are unchecked. No measured shift was compared for Pb. Measured with Sr alone, in other stacks: the most negative of five caps of unknown dose (Kirsch et al., Applied Physics Letters, 2008), whose shifts were 0.25 to 0.6 V in size (Sivasubramani et al., VLSI Symposium 2007).", "limits": "There is no silicon channel, gate metal or fixed charge, and the layer was put at the interface by hand. The potentials have no explicit long-range electrostatics. PET-MAD's energies favour large dipoles more than r²SCAN's do, so it probably exaggerates differences between layers. The slab's free faces can set its gap. The melt's height is fixed by an assumed volume for each oxide, which the added thickness mostly repeats.", "note": "This is one small glass. Its step scatters from glass to glass by 0.6 to 1.2 V, depending on the layer, so only the mean of many is a prediction. A state's shares are as the DFT code divides it among the atoms, and another division would give other shares.", "zero_of_the_shifts": "The blank only adds HfO₂ to HfO₂, which should shift nothing, yet its vacuum step lies 0.26 ± 0.05 V from that of the stack with no layer, for an unknown cause. So the zero of these shifts is unsure by about that much, and those from the blank were mostly more negative than the measured ones.", "threshold_shift_of_all_cells_V": {"mean": -1.01, "standard_error": 0.082, "cells": 128, "mean_from_the_stack_with_no_layer": -0.745}, "r2SCAN": {"vacuum_step_hafnia_less_silica_eV": -0.47, "slab_gap_eV": 3.056, "highest_filled_state_shares": {"O": 0.95, "Si": 0.0, "Hf": 0.05, "Sr": 0.0, "Pb": 0.0}, "lowest_empty_state_shares": {"O": 0.37, "Si": 0.02, "Hf": 0.02, "Sr": 0.01, "Pb": 0.58}, "threshold_shift_V": -0.953, "largest_force_left_eV_per_angstrom": 0.087, "dopants": {"Pb": {"effective_coordination_number": 3.66, "oxygen_bond_angstrom": 2.372, "share_of_its_oxygens_on_Si": 0.64, "share_of_its_oxygens_on_Hf": 0.68}, "Sr": {"effective_coordination_number": 4.52, "oxygen_bond_angstrom": 2.519, "share_of_its_oxygens_on_Si": 0.6, "share_of_its_oxygens_on_Hf": 0.7}}, "Si_O_Si_bridges": 40, "oxygens_on_one_Si": 16, "O_O_bonds": 0}, "structure_from_the_learned_potentials": {"cell_angstrom": [10.5, 10.5, 30.0], "elements": "O O Si O O O O O O Si Si O Si Si Si O O O Si O O O Si O O O Si Si O O Si O O O Si O Si O O Si O O O O O Si O Si O Si Si O O Si Si Si O O O O O Si O O O O Si Si O O O O Hf Hf O Hf O O Hf O Hf O O Hf Hf O Hf O Hf O O O O O O Hf O O O O O Hf O Hf O O Hf Hf O O Hf O O O O O O O O O Hf O O O O Hf O O Hf Hf Hf O O Hf O Hf Hf O O O O O Hf O O O Sr Pb O Pb Sr O Pb Pb O O Pb O O Pb", "tags": "1000010001111101010001000001111010010001110111011001110010010001001010101112121211112221212222111111221111212121222121221211221211112222222211221111111111111111", "positions_angstrom": [[5.513, 4.643, 10.421], [2.27, 1.735, 8.644], [4.449, 5.534, 6.446], [8.019, 7.15, 5.454], [8.524, 3.012, 6.678], [4.088, 0.355, 12.982], [5.318, 6.712, 5.705], [0.569, 9.319, 8.894], [6.514, 10.289, 7.944], [3.023, 0.789, 9.849], [0.405, 7.574, 16.336], [5.692, 8.496, 9.814], [1.342, 1.217, 16.988], [2.946, 9.765, 13.536], [6.81, 8.898, 8.761], [6.198, 4.863, 12.961], [5.598, 1.404, 6.081], [8.329, 9.074, 9.416], [6.651, 0.181, 6.346], [6.735, 7.722, 7.651], [9.37, 0.597, 8.097], [4.58, 0.919, 10.52], [8.494, 4.187, 7.791], [1.124, 5.967, 8.569], [9.398, 8.479, 7.144], [2.342, 7.92, 7.422], [1.857, 1.486, 7.056], [9.394, 3.8, 10.449], [1.507, 0.024, 13.738], [2.82, 5.903, 13.35], [8.238, 1.914, 12.679], [7.057, 4.287, 8.491], [4.578, 7.255, 11.93], [2.818, 5.676, 6.352], [5.484, 4.293, 8.836], [2.448, 8.534, 12.439], [4.62, 2.615, 6.579], [8.17, 0.663, 5.909], [8.886, 5.684, 7.374], [5.839, 8.038, 11.348], [9.532, 7.084, 15.564], [6.99, 6.881, 11.448], [1.88, 10.378, 6.824], [10.354, 7.387, 17.879], [9.199, 2.425, 11.314], [0.931, 6.007, 10.206], [4.791, 5.529, 8.041], [3.008, 6.969, 12.178], [6.053, 9.47, 12.076], [1.972, 9.331, 8.057], [1.638, 6.504, 7.103], [8.148, 4.715, 10.959], [1.792, 2.718, 17.391], [6.649, 5.214, 11.49], [9.27, 1.555, 6.774], [6.573, 7.714, 6.032], [10.419, 7.069, 10.884], [0.367, 1.914, 6.497], [4.869, 4.063, 5.846], [6.691, 1.426, 12.224], [4.868, 2.918, 8.18], [9.285, 6.987, 6.492], [3.149, 9.836, 9.049], [2.399, 6.358, 10.796], [9.59, 3.572, 8.819], [6.321, 9.27, 5.559], [5.353, 0.476, 11.927], [9.541, 9.507, 8.4], [1.979, 0.898, 11.047], [3.066, 2.214, 6.259], [0.35, 4.523, 10.814], [0.346, 6.641, 6.101], [6.216, 7.152, 18.587], [8.205, 4.821, 20.273], [6.597, 0.573, 20.898], [3.008, 0.61, 23.009], [3.536, 3.957, 16.003], [8.257, 9.702, 22.53], [4.915, 10.228, 20.312], [6.506, 7.297, 24.544], [8.204, 1.778, 20.29], [6.848, 3.275, 20.389], [6.431, 5.773, 20.841], [4.828, 4.534, 20.239], [10.007, 5.858, 23.02], [3.003, 4.484, 24.494], [8.26, 3.193, 24.117], [7.123, 6.391, 16.719], [4.758, 8.445, 24.114], [8.165, 6.793, 19.166], [1.258, 6.974, 22.728], [4.756, 1.729, 22.724], [4.758, 6.976, 22.726], [3.005, 9.734, 24.477], [6.12, 8.753, 17.143], [6.656, 0.244, 17.269], [9.886, 0.611, 20.876], [0.137, 1.273, 15.9], [1.878, 2.722, 20.17], [1.705, 6.64, 16.09], [10.006, 7.296, 24.543], [3.007, 5.857, 23.02], [3.023, 0.253, 20.835], [1.252, 0.952, 20.243], [5.909, 1.84, 16.37], [10.045, 5.851, 20.853], [6.506, 5.86, 23.018], [4.097, 2.349, 17.177], [10.011, 2.044, 24.537], [2.845, 0.724, 16.5], [8.257, 8.448, 24.115], [10.221, 4.568, 16.319], [8.262, 4.452, 22.538], [1.261, 1.728, 22.718], [1.253, 9.7, 22.53], [4.375, 3.116, 18.917], [6.51, 9.74, 24.486], [5.391, 8.453, 19.808], [4.763, 9.701, 22.531], [10.012, 4.486, 24.495], [9.967, 10.124, 14.74], [3.007, 2.04, 24.544], [8.174, 10.167, 15.769], [1.388, 5.226, 18.597], [4.753, 4.45, 22.538], [4.757, 3.193, 24.119], [9.63, 3.276, 20.379], [6.508, 4.487, 24.488], [1.166, 4.502, 20.404], [8.941, 5.912, 17.322], [1.647, 4.688, 16.789], [3.017, 5.317, 20.873], [8.256, 6.977, 22.726], [10.009, 0.609, 23.011], [6.507, 2.046, 24.54], [1.258, 8.444, 24.115], [6.507, 0.611, 23.012], [3.01, 7.294, 24.546], [10.007, 9.738, 24.486], [8.259, 1.728, 22.724], [9.758, 8.58, 13.434], [4.947, 0.425, 18.409], [1.26, 3.193, 24.116], [1.258, 4.449, 22.535], [8.009, 1.072, 18.424], [4.898, 5.767, 18.659], [0.997, 2.191, 12.689], [7.115, 8.08, 15.19], [0.77, 9.102, 16.013], [9.534, 6.438, 13.038], [8.546, 2.74, 16.21], [8.302, 4.326, 18.295], [3.196, 8.966, 16.837], [0.279, 9.424, 11.526], [9.295, 0.716, 13.118], [3.665, 8.976, 14.737], [4.675, 5.498, 14.586], [0.998, 0.402, 18.361], [8.349, 2.99, 13.825], [9.855, 8.03, 20.079]]}, "structure_after_r2SCAN": {"cell_angstrom": [10.5, 10.5, 30.0], "elements": "O O Si O O O O O O Si Si O Si Si Si O O O Si O O O Si O O O Si Si O O Si O O O Si O Si O O Si O O O O O Si O Si O Si Si O O Si Si Si O O O O O Si O O O O Si Si O O O O Hf Hf O Hf O O Hf O Hf O O Hf Hf O Hf O Hf O O O O O O Hf O O O O O Hf O Hf O O Hf Hf O O Hf O O O O O O O O O Hf O O O O Hf O O Hf Hf Hf O O Hf O Hf Hf O O O O O Hf O O O Sr Pb O Pb Sr O Pb Pb O O Pb O O Pb", "tags": "1000010001111101010001000001111010010001110111011001110010010001001010101112121211112221212222111111221111212121222121221211221211112222222211221111111111111111", "positions_angstrom": [[5.511, 4.617, 10.423], [2.27, 1.735, 8.644], [4.449, 5.534, 6.446], [8.019, 7.15, 5.454], [8.524, 3.012, 6.678], [4.061, 0.314, 12.944], [5.318, 6.712, 5.705], [0.569, 9.319, 8.894], [6.514, 10.289, 7.944], [3.009, 0.787, 9.852], [0.354, 7.587, 16.323], [5.677, 8.487, 9.794], [1.236, 1.133, 16.769], [2.911, 9.708, 13.453], [6.81, 8.898, 8.761], [6.185, 4.874, 12.97], [5.598, 1.404, 6.081], [8.326, 9.072, 9.409], [6.651, 0.181, 6.346], [6.735, 7.722, 7.651], [9.37, 0.597, 8.097], [4.57, 0.911, 10.496], [8.494, 4.187, 7.791], [1.124, 5.967, 8.569], [9.398, 8.479, 7.144], [2.342, 7.92, 7.422], [1.857, 1.486, 7.056], [9.386, 3.776, 10.448], [1.46, -0.068, 13.643], [2.738, 5.925, 13.323], [8.218, 1.855, 12.589], [7.057, 4.287, 8.491], [4.571, 7.21, 11.911], [2.818, 5.676, 6.352], [5.484, 4.293, 8.836], [2.445, 8.515, 12.311], [4.62, 2.615, 6.579], [8.17, 0.663, 5.909], [8.886, 5.684, 7.374], [5.824, 8.006, 11.323], [9.509, 7.099, 15.497], [6.976, 6.857, 11.403], [1.88, 10.378, 6.824], [10.243, 7.402, 17.833], [9.175, 2.366, 11.24], [0.933, 5.967, 10.2], [4.791, 5.529, 8.041], [2.991, 6.949, 12.125], [6.032, 9.44, 12.051], [1.972, 9.331, 8.057], [1.638, 6.504, 7.103], [8.149, 4.689, 10.977], [1.676, 2.648, 17.129], [6.646, 5.199, 11.495], [9.27, 1.555, 6.774], [6.573, 7.714, 6.032], [10.437, 7.036, 10.87], [0.367, 1.914, 6.497], [4.869, 4.063, 5.846], [6.659, 1.4, 12.168], [4.868, 2.918, 8.18], [9.285, 6.987, 6.492], [3.149, 9.836, 9.049], [2.42, 6.285, 10.756], [9.59, 3.572, 8.819], [6.321, 9.27, 5.559], [5.328, 0.445, 11.896], [9.541, 9.507, 8.4], [1.968, 0.906, 11.044], [3.066, 2.214, 6.259], [0.343, 4.491, 10.81], [0.346, 6.641, 6.101], [6.07, 6.97, 18.36], [8.033, 4.608, 20.041], [6.409, 0.329, 20.672], [2.814, 0.326, 22.781], [3.439, 3.912, 15.8], [8.064, 9.417, 22.302], [4.718, 10.013, 20.082], [6.313, 7.012, 24.316], [8.01, 1.555, 20.103], [6.666, 3.067, 20.106], [6.256, 5.556, 20.617], [4.66, 4.338, 20.007], [9.814, 5.573, 22.792], [2.81, 4.199, 24.266], [8.068, 2.908, 23.889], [7.089, 6.292, 16.523], [4.566, 8.16, 23.887], [8.0, 6.656, 19.005], [1.066, 6.689, 22.5], [4.563, 1.444, 22.496], [4.565, 6.691, 22.498], [2.812, 9.45, 24.249], [5.948, 8.604, 16.915], [6.501, 0.118, 17.06], [9.69, 0.357, 20.64], [0.03, 1.222, 15.679], [1.664, 2.504, 19.905], [1.649, 6.638, 16.092], [9.813, 7.011, 24.315], [2.814, 5.572, 22.793], [2.833, 0.028, 20.6], [1.063, 0.737, 20.032], [5.786, 1.719, 16.159], [9.849, 5.604, 20.654], [6.313, 5.576, 22.79], [3.968, 2.262, 16.921], [9.818, 1.759, 24.309], [2.741, 0.646, 16.279], [8.064, 8.163, 23.887], [10.138, 4.544, 16.041], [8.069, 4.168, 22.31], [1.068, 1.443, 22.49], [1.06, 9.415, 22.302], [4.184, 2.931, 18.7], [6.316, 9.455, 24.259], [5.162, 8.245, 19.54], [4.57, 9.416, 22.303], [9.819, 4.201, 24.267], [9.842, 10.005, 14.66], [2.814, 1.756, 24.316], [8.033, 10.026, 15.602], [1.067, 5.071, 18.397], [4.56, 4.165, 22.31], [4.564, 2.908, 23.891], [9.432, 3.039, 20.169], [6.315, 4.202, 24.261], [0.972, 4.277, 20.187], [8.899, 5.868, 17.183], [1.522, 4.632, 16.602], [2.83, 5.079, 20.629], [8.063, 6.692, 22.498], [9.816, 0.324, 22.783], [6.314, 1.762, 24.312], [1.064, 8.159, 23.887], [6.314, 0.326, 22.784], [2.817, 7.009, 24.318], [9.814, 9.453, 24.258], [8.066, 1.443, 22.496], [9.718, 8.492, 13.335], [4.795, 0.248, 18.189], [1.067, 2.908, 23.888], [1.064, 4.164, 22.307], [7.855, 0.921, 18.208], [4.786, 5.554, 18.393], [0.942, 2.125, 12.737], [6.979, 7.967, 14.976], [0.701, 9.099, 15.934], [9.659, 6.333, 13.073], [8.444, 2.679, 16.083], [8.246, 4.221, 18.062], [3.197, 8.905, 16.75], [0.232, 9.403, 11.493], [9.225, 0.623, 13.028], [3.633, 8.879, 14.627], [4.591, 5.514, 14.558], [0.868, 0.315, 18.125], [8.367, 2.95, 13.71], [9.637, 7.885, 20.087]]}, "run_times": ["melt and quench of 2 cells with the learned potential PET-MAD, 64 runs (160 atoms): 2,044 to 4,398 s each on 4 vCPUs (AMD EPYC, Intel Xeon).", "r²SCAN relaxation, 128 runs (160 atoms): 132 to 1,260 s each on 16 vCPUs (AMD EPYC, Intel Xeon).", "HSE06 single point, 4 runs (160 atoms): 402 to 963 s each on 16 vCPUs (AMD EPYC, Intel Xeon)."]}